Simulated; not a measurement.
{"formula": "TiRhSb", "space_group": "F-43m", "property": "dielectric response", "method": {"name": "r²SCAN perturbation theory, at 0 K", "program": "dft", "known_error": "In our tests against measurements, in r²SCAN, electronic permittivities over 5, in transition metals' compounds, were typically 16% too high (12 crystals), and static ones from 20 to 40 were 16% off (20, mostly measured at room temperature)."}, "notes": ["In our tests on crystals that have gaps under 1.5 eV and no Pb or Bi, the electronic permittivity was up to 40% off.", "The indices and the reflectance, at normal incidence, hold well below the gap and above the vibrations, and the polarisability is by Clausius and Mossotti's relation.", "The listed frequencies are harmonic, at Γ and transverse, with each degenerate set given once. Stability away from Γ wasn't calculated.", "The static permittivity is for a cell that keeps its shape, so it leaves out any part from a piezoelectric strain.", "The values leave out spin–orbit coupling."], "caution": "Some of these results are doubtful; see the notes after them.", "values": {"static_permittivity": 25.7, "electronic_permittivity": 17.3, "ionic_permittivity": 8.44, "refractive_index": 4.16, "principal_refractive_indices": [4.158, 4.158, 4.158], "birefringence": 0.0, "reflectance_below_the_gap": 0.375, "electronic_polarisability_Å3_per_formula_unit": 11.5, "static_permittivity_tensor": [[25.7, 0, 0], [0, 25.7, 0], [0, 0, 25.7]], "electronic_permittivity_tensor": [[17.3, 0, 0], [0, 17.3, 0], [0, 0, 17.3]], "born_charges_e": [{"site": "Ti", "mean": 3.2}, {"site": "Rh", "mean": -5.18}, {"site": "Sb", "mean": 1.99}], "infrared_active_frequencies_cm-1": [207, 230], "permittivity_that_each_adds": [0.63, 7.81], "other_optical_frequencies_cm-1": [], "highest_polar_longitudinal_frequency_cm-1": 279}, "structure": {"cell": {"a": 6.105}, "sites": [["Ti", "4a", 0, 0, 0], ["Rh", "4c", 0.25, 0.25, 0.25], ["Sb", "4b", 0.5, 0.5, 0.5]], "relaxed_in": "r²SCAN", "starting_structure": "a calculated one from the Materials Cloud three-dimensional crystals database, as copied in the data set Massive Atomic Diversity"}, "ground_state": {"method": "r²SCAN", "program": "dft", "energy_above_hull_meV_per_atom": 0, "magnetic_order": "none"}, "notes_on_the_results": {"notes": ["The k-mesh may be coarse for the vibrations. It wasn't refined further, since a small error in their forces would change the static permittivity by under 4%.", "Of the 8.44 that the ions add to the mean permittivity, 7.81 comes from the vibration at 230 cm⁻¹ (kinetic energy 62% Ti and 38% Rh). The lowest vibration that adds 0.1 or more is at 207 cm⁻¹ (55% Sb, 25% Rh and 21% Ti), and adds 0.63. The polar vibrations' mean frequency, weighted by what each adds and taken over inverse squares, is 228 cm⁻¹.", "The lowest optical vibration's kinetic energy is 55% Sb, 25% Rh and 21% Ti, and the highest one's 62% Ti and 38% Rh.", "The remaining notes are on the crystal's structure and ground state.", "Without spin–orbit coupling, a narrow gap in r²SCAN of a compound of Sb, Te, Hg or Tl can be too wide as well as too narrow."]}, "run_times": {"this_property": ["r²SCAN DFPT Γ-point phonons, permittivity and Born charges with their ground state (3 atoms, 7×7×7 k-mesh, 7×7×7 k-mesh for the density and further k-points of its own for the field's response): 15 s on 4 vCPUs (AMD EPYC)."]}}